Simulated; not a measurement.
{"formula": "Ba2NpMoO6", "space_group": "I4/m", "property": "magnetic ground state among collinear orders", "method": {"name": "r²SCAN+U (U = 2.7 eV on Mo)", "program": "dft", "known_error": "On oxides and halides with a U in our tests, it told rightly whether a magnet has a net moment or is an antiferromagnet in 158 of 184, missed measured ordered moments by 0.3 μB on average, and gave an order to 10 of 11 that really have none."}, "notes": ["The moments are spins alone, and a site's is that within a sphere whose radius is about 0.4 of its atom's shortest bond. That holds only a third to three quarters of a 4d or 5d ion's spin.", "A label such as O2 counts that element's sites, in the structure's order.", "The values with spin–orbit coupling rest on a further run, with no atom moved and the spins started along c. All the others leave it out. A small change in an actinide's spin doesn't show that the coupling matters little.", "A partly filled 5f shell has several states in r²SCAN, and a calculation can end in one that is up to 0.1 eV per atom above the lowest, with another gap and another ranking of the magnetic orders.", "The moments on neptunium are the spins alone, without the orbital moment, which opposes the spin and is usually as large or larger. The real moments on neptunium, and their order, may be quite different, or they may vanish.", "r²SCAN puts the filled 5f levels of neptunium too high and the empty ones too low, so the real gap may be much wider than r²SCAN's, as it was by 1.5 to 2 eV in our tests of three dioxides."], "caution": "Some of these results are doubtful; see the notes after them.", "structure": {"cell": {"a": 5.953, "c": 8.603}, "sites": [["Ba", "4d", 0, 0.5, 0.25], ["Np", "2a", 0, 0, 0], ["Mo", "2b", 0, 0, 0.5], ["O", "4e", 0, 0, 0.2539], ["O", "8h", 0.2215, 0.2783, 0]], "relaxed_in": "r²SCAN+U (U = 2.7 eV on Mo)", "starting_structure": "a calculated one, made by putting other elements into a structure from the Materials Project or the Crystallography Open Database and relaxing it with the learned potential PET-OMat"}, "values": {"magnetic_order": "antiferromagnetic", "kind_of_order_is_decided_in_this_method": true, "net_moment_μB_per_formula_unit": 0.0, "site_moments_μB": {"Np": [1.77, -1.77], "Mo": [1.66, -1.66], "O2": [0.04, -0.04]}, "with_spin_orbit": {"sizes_of_spin_moments_μB": {"Np": 1.62, "Mo": 1.66}}, "without_it_on_the_same_k_points": {"sizes_of_spin_moments_μB": {"Np": 1.77, "Mo": 1.66}}, "list_of_orders_from_another_structure_or_filling": [{"order": "spins opposed in half of the Mo–Np pairs at 4.22 Å, half at 4.27 Å, half of the Np–Np pairs at 5.97 Å and half at 6.01 Å", "energy_meV_per_magnetic_atom": -78}, {"order": "the ground state's order (spins opposed in half of the Mo–Np pairs at 4.22 Å, all at 4.27 Å, all of the Np–Np pairs at 5.97 Å and half at 6.01 Å)", "energy_meV_per_magnetic_atom": -72}, {"order": "spins opposed in half of the Mo–Np pairs at 4.22 Å, half at 4.27 Å, none of the Np–Np pairs at 5.97 Å and all at 6.01 Å", "energy_meV_per_magnetic_atom": -68}, {"order": "parallel spins (2.1 μB on Np)", "energy_meV_per_magnetic_atom": 0}, {"order": "Mo opposed to Np (spins opposed in all of the Mo–Np pairs at 4.22 Å, all at 4.27 Å, none of the Np–Np pairs at 5.97 Å and none at 6.01 Å)", "energy_meV_per_magnetic_atom": 28}]}, "ground_state": {"method": "r²SCAN+U", "program": "dft", "energy_above_hull_meV_per_atom": 0}, "notes_on_the_results": {"notes": ["By their coarse meshes of k-points, the list's energies can be several meV off.", "Spins are opposed in half of the Mo–Np pairs at 4.21 Å and in all at 4.30 Å. The pairs that O bridges at over 140° are Mo–O–Np at 4.21 Å (167°), half opposed; and Mo–O–Np at 4.30 Å (180°), all opposed.", "This is the lowest state found from 13 collinear starts. The list's distances and energies, per Np or Mo atom, are from rougher runs with fewer k-points, on the structure to which parallel spins first relaxed. With the two compared states relaxed and with the full k-points, this state lies 9.0 meV per Np or Mo atom below parallel spins. The order that is lowest in the list ends 2.6 meV per Np or Mo atom above this one. The list leaves out further states, from −66 up. In the list, the state at 0 is a metal.", "Parallel spins gain 97 meV per Np or Mo atom on leaving the crystal's symmetry, under which the electrons share a degenerate level's orbitals equally. That comes from filling some of those orbitals rather than others, together with the distortion, and mostly from the filling if the atoms hardly move. The comparison of the orders allows for it.", "In its magnetic order, a distortion strains the crystal by up to 0.4%, which is averaged out in the structure that is given.", "The list is from before parallel spins gained 97 meV per Np or Mo atom, so its differences hold much of that gain, and aren't couplings of the spins."]}}